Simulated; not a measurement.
{"formula": "V6CP2", "space_group": "C2/m", "property": "optical response and colour of a metal", "method": {"name": "r²SCAN", "program": "dft", "known_error": "In our tests on 21 metals, its reflectance near 633 nm missed the measured one by 4 percentage points in the median, but by 19 to 28 in copper, TiN and AuAl₂, and in an earlier test by 38 in VN."}, "notes": ["The spectrum is that of independent particles, without local fields or spin–orbit coupling. The free electrons' damping isn't calculated, but taken as 0.1 eV. The transitions between bands are smeared by 0.1 eV, and their lifetimes, which would smooth peaks and dips, are left out.", "A reflectance is a flat surface's at normal incidence, and the colour is that of its mirror reflection in daylight. They and ε are means over polarisations. The film is free-standing and has that mean ε, and the sunlight is AM1.5G. The sphere is far smaller than the wavelength, and a value for a range is a mean over photon energy.", "The lowest plasmon is taken as the first energy at which ε₁ rises through zero with an ε₂ under 2, or under 5 if that zero is sharp. The strongest peak of energy loss can lie far higher. Over 8 eV ε₁ often grazes zero, so the plasmon can be many eV wide, and another zero could have counted. Its energy hasn't been tested against measurement."], "values": {"unscreened_plasma_energy_of_free_electrons_eV": 3.36, "least_unscreened_plasma_energy_over_polarisations_eV": 3.23, "polarisation_of_plasmon_and_onset": "none, as they are those of the mean ε", "lowest_plasmon_eV": 22.56, "interband_onset_eV": null, "reflectance_percent": {"450 nm": 54, "550 nm": 56, "633 nm": 58, "650 nm": 58}, "permittivity_at_633_nm": {"ε1": -0.2, "ε2": 25}, "interband_ε2": {"0.5 eV": 81, "0.75 eV": 57, "1 eV": 40, "1.25 eV": 37, "1.5 eV": 33, "2 eV": 24, "3 eV": 16, "5 eV": 11}, "plasmonic_quality_−ε1/ε2_at_633_nm": 0.01, "colour_CIELAB": {"L*": 80, "a*": 0, "b*": 2, "C*": 2}, "sunlight_absorbed_by_an_opaque_piece_percent": 40, "daylight_through_a_10_nm_film_percent": 19, "width_of_hyperbolic_range_eV": 0.0, "absorption_of_a_small_sphere_in_water_um2_per_um3": {"400 to 700 nm": 13, "700 to 1350 nm": 4.0}, "mean_interband_ε2_from_800_to_2500_nm": 47}, "structure": {"cell": {"a": 9.523, "b": 3.113, "c": 7.213, "beta": 90.92}, "sites": [["V", "4i", 0.0432, 0, 0.7228], ["V", "4i", 0.3548, 0, 0.5626], ["V", "4i", 0.3678, 0, 0.9517], ["C", "2a", 0, 0, 0], ["P", "4i", 0.2585, 0, 0.2496]], "relaxed_in": "r²SCAN", "starting_structure": "a calculated one from the Alexandria database"}, "ground_state": {"method": "r²SCAN", "program": "dft", "energy_above_hull_meV_per_atom": 3, "magnetic_order": "none"}, "notes_on_the_results": {"notes": ["The free electrons' plasma energy is 3.36 eV (3.5 at 17° from c, 3.3 at 17° from a and 3.2 along b). The mean ε₁ first rises through zero at 1.01 eV, but with an ε₂ of 41 that is too damped to count as a plasmon. The lowest zero that is sharp, or has little loss, is the plasmon at 22.56 eV.", "The mean ε₂ of the transitions between bands is already over 1 at 0.3 eV, the lowest energy that is looked at, so no onset is given. A clear window, in which it stays under 1 just above the plasmon, is looked for only where the plasmon lies under 5 eV.", "At 633 nm, by axis, ε is −3.5 + 24i along b, −0.90 + 27i at 17° from c and 3.8 + 25i at 16° from a. Depending on the polarisation, the reflectance runs from 55 to 59%, a contrast of 5 points by the unrounded values.", "The absorption of a small sphere of it in water has no strong, clear peak between 0.5 and 5 eV, but rises to 45 μm² per μm³ by 5 eV. The sphere's plasmon needs ε₁ near −3.5 and a small ε₂.", "From 0.80 eV to 2.67 eV, ε₁ is negative for one polarisation and positive for another, and that is the widest of several such stretches. But to count as hyperbolic it has to be larger in size than ε₂ in both, and no such range is 0.05 eV wide. Within that stretch it comes nearest at 1.08 eV, where ε is −8.9 + 40i at 19° from a and 8.7 + 41i along b."]}, "run_times": {"this_property": ["r²SCAN single point with independent-particle optics (9 atoms, 576 k-points, 65 empty bands, k·p interpolation between the k-points): 72 min on 4 vCPUs (AMD EPYC)."]}}